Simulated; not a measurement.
{"formula": "Nb2Ni4Zn3", "space_group": "P-3m1", "property": "plasma frequency and Fermi velocity", "method": {"name": "r²SCAN", "program": "The DFT code and BoltzTraP2 26.3.1", "known_error": "In our tests on 28 metals, its plasma frequencies missed the measured ones by 13% in the median and were mostly too high, most of all in the magnets Fe and FeSn, at 1.7 and 2.6 times the measured."}, "notes": ["BoltzTraP2 interpolated the bands from 564 irreducible k-points. The sums over the Fermi surface are at 300 K, without spin–orbit coupling. The plasma frequency is Drude's, unscreened. All electrons are taken to have one mean free path λ, which isn't calculated. Correlations that make electrons heavier are left out."], "structure": {"cell": {"a": 4.165, "c": 7.801}, "sites": [["Nb", "2d", "1/3", "2/3", 0.2186], ["Ni", "2c", 0, 0, 0.3458], ["Ni", "2d", "1/3", "2/3", 0.8989], ["Zn", "1a", 0, 0, 0], ["Zn", "2d", "1/3", "2/3", 0.5732]], "relaxed_in": "r²SCAN", "starting_structure": "a calculated one from the Alexandria database"}, "values": {"plasma_frequency_eV": 3.43, "rms_fermi_velocity_1e5_m_per_s": 2.85, "resistivity_times_mean_free_path_1e-16_ohm_m2": 12.8, "lowest_plasma_frequency_eV": 3.28, "highest_plasma_frequency_eV": 3.72, "resistivity_times_mean_free_path_along_best_axis_1e-16_ohm_m2": 11.3, "resistivity_times_mean_free_path_along_worst_axis_1e-16_ohm_m2": 13.7}, "ground_state": {"method": "r²SCAN", "program": "dft", "energy_above_hull_meV_per_atom": 83, "magnetic_order": "none"}, "notes_on_the_results": {"notes": ["The plasma frequency is 3.28 eV in the ab plane and 3.72 along c, with a root mean square of 3.43. On their own k-mesh, these sums have 0.72 states per eV and atom at the Fermi level.", "The resistivity times λ is 13.7 × 10⁻¹⁶ Ω m² in the ab plane and 11.3 along c, with a harmonic mean of 12.8."]}, "run_times": {"this_property": ["r²SCAN single point with band energies (9 atoms, 450 k-points, bands at 84 k-points): 18 s on 4 vCPUs (Intel Xeon).", "r²SCAN single point with band energies, 4 runs (9 atoms, 450 k-points): from 7 s (bands at 214 k-points) to 14 s (bands at 564 k-points) on 16 vCPUs (AMD EPYC), summing to 43 s.", "BoltzTraP2, band interpolation and Boltzmann transport, 3 runs (9 atoms, 7 bands): from 4 s (84 irreducible k-points) to 9 s (564 irreducible k-points) on 4 vCPUs (Intel Xeon), summing to 17 s.", "Together these used 14 vCPU-minutes."]}}